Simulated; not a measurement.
{"formula": "Ba2InGe2", "space_group": "C2/m", "property": "plasma frequency and Fermi velocity", "method": {"name": "r²SCAN", "program": "The DFT code and BoltzTraP2 26.3.1", "known_error": "In our tests on 28 metals, its plasma frequencies missed the measured ones by 13% in the median and were mostly too high, most of all in the magnets Fe and FeSn, at 1.7 and 2.6 times the measured."}, "notes": ["BoltzTraP2 interpolated the bands from 516 irreducible k-points. The sums over the Fermi surface are at 300 K, without spin–orbit coupling. The plasma frequency is Drude's, unscreened. All electrons are taken to have one mean free path λ, which isn't calculated. Correlations that make electrons heavier are left out."], "structure": {"cell": {"a": 12.838, "b": 4.816, "c": 11.766, "beta": 117.47}, "sites": [["Ba", "4i", 0.1198, 0, 0.4282], ["Ba", "4i", 0.2705, 0, 0.8449], ["In", "4i", 0.4815, 0, 0.2042], ["Ge", "4i", 0.0557, 0, 0.9365], ["Ge", "4i", 0.4048, 0, 0.3899]], "relaxed_in": "r²SCAN", "starting_structure": "a calculated one from the Alexandria database"}, "values": {"plasma_frequency_eV": 1.94, "rms_fermi_velocity_1e5_m_per_s": 2.99, "resistivity_times_mean_free_path_1e-16_ohm_m2": 42.5, "lowest_plasma_frequency_eV": 1.84, "highest_plasma_frequency_eV": 2.0, "resistivity_times_mean_free_path_along_best_axis_1e-16_ohm_m2": 39.4, "resistivity_times_mean_free_path_along_worst_axis_1e-16_ohm_m2": 49.6}, "ground_state": {"method": "r²SCAN", "program": "dft", "energy_above_hull_meV_per_atom": 74, "magnetic_order": "none"}, "notes_on_the_results": {"notes": ["The plasma frequency is 2.00 eV along b, 1.97 at 9° from the normal to the ab plane and 1.84 at 9° from a, with a root mean square of 1.94. On their own k-mesh, these sums have 0.52 states per eV and atom at the Fermi level.", "The resistivity times λ is 39.4 × 10⁻¹⁶ Ω m² along b, 39.9 at 2° from the normal to the ab plane and 49.6 at 2° from a, with a harmonic mean of 42.5."]}, "run_times": {"this_property": ["r²SCAN single point with band energies, 5 runs (10 atoms, 144 k-points): from 9 s (bands at 72 k-points) to 32 s (bands at 320 k-points) on 16 vCPUs (AMD EPYC), summing to 1.9 min.", "BoltzTraP2, band interpolation and Boltzmann transport, 3 runs (10 atoms, 4 bands): from 2 s (72 irreducible k-points) to 3 s (516 irreducible k-points) on 4 vCPUs (AMD EPYC), summing to 7 s.", "Together these used 31 vCPU-minutes."]}}